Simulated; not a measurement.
{"material": "amorphous Hf₅₀Al₂₈Si₂₂ oxide", "nominal_atomic_percent": {"Al": 9.79, "Hf": 17.48, "O": 65.03, "Si": 7.69}, "how_its_cells_were_made": "The learned potential PET-MAD-S 1.6 cooled 6 melts of about 102 atoms (starting temperature 4100 to 4400 K) at 90 to 97 K/ps, with its pressure corrected to DFT's, to 45% of their starting temperature, and then to 300 K in a few ps. VASP, in r²SCAN+rVV10 without spin, then relaxed each glass's atoms and volume at 0 K. Springs kept the hot anions from pairing. So fast a quench leaves more disorder than a real glass has, and the composition may really crystallise or unmix.", "cell": "Number 1 of 6. One cell's values scatter about the glass's.", "atoms_in_the_cell": {"Al": 10, "Hf": 18, "O": 67, "Si": 8}, "structure": {"method": "A learned potential's quench, last relaxed in r²SCAN+rVV10 by our DFT code.", "cubic_cell_side_angstrom": 10.902, "positions_angstrom": {"Al": [[7.34, 9.49, 1.0], [4.58, 8.23, 10.86], [8.12, 0.29, 9.75], [4.2, 8.23, 5.8], [8.75, 2.61, 5.3], [9.57, 2.51, 10.02], [10.02, 10.65, 6.06], [8.28, 2.33, 2.27], [10.51, 8.07, 4.67], [6.53, 6.46, 1.4]], "Hf": [[6.94, 7.65, 4.7], [3.73, 2.61, 3.88], [3.68, 6.01, 8.71], [4.57, 3.69, 0.37], [1.1, 1.79, 5.61], [10.58, 4.36, 7.7], [1.63, 9.1, 7.35], [3.92, 6.39, 2.84], [1.46, 6.77, 0.15], [4.19, 9.77, 3.06], [9.22, 5.26, 4.05], [9.22, 5.11, 0.6], [7.02, 3.85, 9.23], [5.78, 5.03, 6.26], [1.33, 4.4, 2.8], [10.8, 9.99, 10.6], [3.21, 0.56, 10.21], [2.05, 6.07, 5.74]], "O": [[0.32, 3.1, 9.39], [8.02, 5.79, 2.07], [5.26, 3.12, 5.19], [4.96, 5.6, 1.14], [8.65, 3.32, 3.7], [3.19, 7.42, 4.54], [9.89, 0.76, 9.95], [8.11, 9.2, 2.63], [9.49, 9.74, 7.39], [0.9, 5.8, 7.46], [3.45, 9.81, 6.24], [3.08, 1.51, 5.78], [6.34, 8.07, 0.6], [3.9, 8.16, 1.75], [3.0, 4.93, 4.18], [4.85, 4.55, 9.4], [5.35, 7.28, 9.24], [7.37, 5.92, 10.43], [7.39, 8.92, 6.18], [1.05, 3.67, 0.9], [1.48, 0.29, 0.05], [1.19, 8.63, 0.83], [2.16, 9.94, 3.08], [1.01, 3.19, 6.86], [6.23, 3.26, 7.4], [7.97, 7.84, 8.55], [10.33, 5.0, 2.35], [7.24, 10.35, 8.52], [5.5, 7.04, 6.06], [5.27, 9.05, 4.54], [9.12, 3.01, 0.82], [4.16, 0.86, 3.32], [1.6, 2.61, 3.86], [8.92, 0.86, 2.92], [10.6, 10.1, 2.02], [9.31, 4.1, 6.12], [8.79, 9.54, 10.8], [7.99, 2.05, 9.2], [3.11, 7.39, 10.12], [0.78, 9.0, 9.09], [0.42, 5.35, 4.6], [7.18, 0.41, 0.36], [6.47, 3.41, 0.14], [9.02, 7.2, 4.62], [0.44, 7.88, 3.19], [6.54, 2.05, 2.34], [2.12, 5.07, 9.85], [2.9, 0.33, 8.2], [4.26, 9.87, 10.43], [2.14, 6.02, 1.84], [7.41, 1.62, 5.69], [9.86, 9.79, 4.51], [9.99, 1.43, 5.59], [5.24, 0.85, 6.9], [3.05, 7.57, 7.21], [0.88, 10.74, 6.34], [4.68, 1.5, 0.53], [3.54, 3.57, 2.16], [2.94, 2.7, 10.16], [9.1, 4.28, 9.36], [3.74, 5.17, 6.8], [5.77, 10.31, 1.92], [6.86, 5.59, 7.95], [0.75, 7.95, 5.96], [5.87, 6.89, 3.09], [10.5, 6.33, 10.69], [7.2, 5.5, 4.95]], "Si": [[1.0, 9.13, 2.37], [1.59, 3.56, 10.31], [9.28, 10.24, 3.0], [5.96, 0.93, 1.34], [6.91, 6.79, 9.09], [3.7, 0.41, 6.8], [6.04, 2.1, 6.28], [7.96, 9.22, 7.65]]}}, "density": {"method": "The volume that VASP's r²SCAN+rVV10 gave after the learned potential's quench.", "known_error": "It was 4% from the measured density (root mean square) in 45 oxide glasses and dense films.", "g_per_cm3": 6.12}, "thermal_conductivity": {"method": "Calculated by the harmonic theory of Allen and Feldman, in r²SCAN+rVV10 without spin, by our plane-wave PAW DFT code. That relaxed the cell's atoms again at its volume, to 0.003 eV/Å, and found its force constants by perturbation theory, at 500 eV and Γ. They were interpolated to 4×4×4 wavevectors, with the long-ranged forces of the Born charges. A mode's diffusivity sums its couplings to the others by the heat flux, and we gave that sum's delta function a Gaussian's standard deviation of 1.3 meV, which is four spacings of the lower half of the modes. The modes have Bose–Einstein statistics, and the structure is frozen at every temperature. Anharmonicity, the long free paths of sound waves, any electrons' heat and a film's interfaces are left out.", "known_error": "It usually reads low, and it failed its check on films. For about 55 bulk oxide glasses at room temperature, it gave a median 0.8 of the measured value, and 0.65 to 1.1 for eight in ten. About a quarter of those were measured as diffusivities, which we multiplied by our own heat capacities. For 19 oxide and nitride films the median was 0.8 too, but that range was 0.5 to 1.6, and it predicted the changes between one laboratory's films no better than assuming none. In–Zn and In–Ga–Zn oxides read 0.45 to 0.75, and no oxide of Hf or Zr could be checked. Other temperatures are nearly unchecked, and the cold values can be much lower still, as Si₃N₄'s was at 100 K.", "at_300_k_w_per_m_k": 0.741, "along_x_y_and_z_at_300_k_w_per_m_k": [0.758, 0.748, 0.717], "by_temperature_w_per_m_k": {"100 K": 0.361, "150 K": 0.5, "200 K": 0.605, "250 K": 0.683, "300 K": 0.741, "400 K": 0.817, "500 K": 0.862, "600 K": 0.889}}, "dielectric_response": {"method": "Perturbation theory in r²SCAN+rVV10 by our DFT code, on a shifted 2×2×2 mesh, with the ions' part from the harmonic modes at Γ. One soft mode can dominate that part in a cell.", "known_error": "These weren't themselves checked against measurements. In 356 oxide cells both constants were a median 2% above those of a method in VASP, whose static constant erred by about 25% against measured oxides. That one was 1.6 to 1.8 times too high for five of nine films with much La or Zr, and only 0.4 to 0.6 of the four highest measured constants, those of Nb₂O₅, SrTa₂O₆, LaLuO₃ and a bismuth borate.", "electronic_dielectric_constant": 3.36, "static_dielectric_constant": 11.2, "mean_born_charges_e": {"Al": 2.93, "Hf": 4.67, "O": -2.1, "Si": 3.39}}, "run_times": ["r²SCAN+rVV10 relaxation, perturbation theory with a field and Allen–Feldman sums in our DFT code (103 atoms): 740 s on 16 vCPUs (AMD EPYC)."]}